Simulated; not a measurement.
{"formula": "FeSO4", "space_group": "Cmcm", "property": "orbital make-up of the electronic states", "method": {"name": "r²SCAN+U (U = 2.5 eV on Fe), with Löwdin's projections of the states", "program": "our DFT code", "known_error": "In our tests on eleven compounds of Cr to Ni, VASP's U, which acts on other orbitals than our DFT code's, gave the d states 1 to 9 points more of the valence edge, in one made the lowest empty state another band's, and moved the d states' centre up by up to 0.4 eV and the anion's p down by up to 0.6 in the five where those were compared, while another choice of orbitals often changes a share by 10 to 60% of itself."}, "notes": ["Our DFT code projects the states on free atoms' orbitals, made orthogonal by Löwdin's method, and our own script averages over energy, so counts and shares are approximate.", "A shell's centre is the mean energy of the middle 80% of its filled states, over all its element's atoms, and its marks are the means around their 10% and 90% points. Its count includes its share of the bonds, so a formally empty shell has one too.", "What a shell has below the lowest energy that is counted, as in the 2s bands of N, O and F, is left out, so its count can be short.", "Energies are from the valence-band top, and states are counted down to −12 eV. A shell may have gaps between its marks, so its centre is a mean and needn't be a level. Weight in a distant band can pull a mark far out, and the centre too.", "The U lowers the filled states of the shell that it acts on and raises the empty ones, so these figures depend on its size.", "The shares of the highest filled and the lowest empty state are means over any states that are degenerate with them. Those within 0.3 eV can differ, since a flatter band nearby can outweigh that state.", "The rest of the states lies in shells that aren't named, such as most elements' outer s, or in no orbital, as between the atoms. Most metals' empty p shells aren't projected on, so their neighbours' counts and shares take in part of that weight.", "The remaining notes are on the crystal's structure and ground state.", "In our tests on oxides, the gap in r²SCAN with a U missed measured ones by 0.5 eV on average, and was about as often too wide as too narrow.", "r²SCAN+U can choose the wrong magnetic order, or give one to a crystal that really has none."], "caution": "The crystal's structure or ground state is in some doubt; see the notes after the results.", "structure": {"cell": {"a": 5.274, "b": 8.015, "c": 6.606}, "sites": [["Fe", "4a", 0, 0, 0], ["S", "4c", 0, 0.349, 0.25], ["O", "8f", 0, 0.2483, 0.0651], ["O", "8g", 0.2312, 0.4571, 0.25]], "relaxed_in": "r²SCAN+U (U = 2.5 eV on Fe)", "starting_structure": "a calculated one from the Materials Project"}, "values": {"filled_shells": {"Fe 3d": {"electrons_per_atom": 6.2, "centre_eV": -3.35, "lower_mark_eV": -6.2, "upper_mark_eV": -0.5}, "S 3p": {"electrons_per_atom": 1.2, "centre_eV": -8.05, "lower_mark_eV": -8.9, "upper_mark_eV": -4.8}, "O 2p": {"electrons_per_atom": 5.0, "centre_eV": -4.82, "lower_mark_eV": -8.9, "upper_mark_eV": -2.1}}, "shares_within_0.3_eV_of_the_valence_band_top_percent": {"Fe 3d": 95, "O 2p": 4, "the rest": 1}, "shares_within_0.3_eV_of_the_conduction_band_bottom_percent": {"Fe 3d": 94, "O 2p": 3, "S 3p": 1, "the rest": 3}, "shares_of_the_highest_filled_state_percent": {"Fe 3d": 97, "O 2p": 3}, "shares_of_the_lowest_empty_state_percent": {"Fe 3d": 91, "O 2p": 2, "the rest": 6}}, "ground_state": {"method": "r²SCAN+U", "program": "our DFT code", "energy_above_hull_meV_per_atom": 0, "magnetic_order": "antiferromagnetic"}, "notes_on_the_results": {"notes": ["The remaining notes are on the crystal's structure and ground state.", "The electrons with a U may settle in several states, and this is the lowest that a search found in this cell."]}, "run_times": {"this_property": ["Our DFT code, r²SCAN+U single point with density of states (24 atoms, 60 k-points, 693-point k-mesh for the density of states, spin-polarised): 29 s on 16 vCPUs (AMD EPYC)."]}}